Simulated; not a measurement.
{"formula": "NiSO4", "space_group": "Pmn2_1", "property": "phonon spectrum", "method": {"name": "harmonic phonons by finite displacements in r²SCAN+U", "program": "The DFT code for the forces and phonopy 4.13 for the interpolation, with our own scripts for the force constants and sums", "known_error": "In our tests of r²SCAN on magnetic insulators, mostly with a U, the highest optical frequency at Γ, without any longitudinal shift, was typically 1% from the measured one and at worst 35% (17 crystals), and the entropy, which lacks the spins' part, up to 22% too low (4)."}, "notes": ["The force constants are from frozen waves at 8 distinct wavevectors, on a superlattice that is at least 9 Å across.", "The LO–TO splitting is from Born charges and ε∞ found by perturbation theory with PBEsol+U, on the crystal as relaxed in PBEsol+U, with a U of 6.2 eV on Ni, so the longitudinal modes and the highest frequency are less sure than the rest.", "The optical frequencies at Γ are without the shift of the longitudinal modes.", "On a superlattice under 10 Å across the displacements may be off by 5% or more, since it has few of the long waves on which they rest.", "The sums over the modes are given whether or not the crystal survives to each temperature, and leave out anharmonicity, thermal expansion and the spins' part.", "An instability between the calculated wavevectors could be missed, as could a weak one to a uniform strain.", "The Debye temperature is that of a Debye spectrum with the same mean frequency, and can lie far from the usual one, which rests on the sound waves.", "The dispersion's lines are in the reciprocal axes of the conventional cell, and run from Γ up to the wave that doubles the primitive cell. A point with * is interpolated, which is least sure for the lowest branches, and can make a real mode imaginary. At ζ = 0 the longitudinal modes have their shift for that direction. On a superlattice under 10 Å across, a low mode with * can be off by half or more, as one was in our test of HfVGe.", "Wavevectors q are in the reciprocal axes of the conventional cell.", "The remaining notes are on the crystal's structure and ground state.", "In our tests on oxides of divalent Mn or Ni, the gap in r²SCAN with a U was mostly too narrow, by up to 1.8 eV.", "r²SCAN+U can choose the wrong magnetic order, or give one to a crystal that really has none."], "structure": {"cell": {"a": 5.761, "b": 4.707, "c": 4.63}, "sites": [["Ni", "2a", 0, 0.0564, 0], ["S", "2a", 0, 0.6605, 0.4206], ["O", "2a", 0, 0.3658, 0.3295], ["O", "2a", 0, 0.6925, 0.734], ["O", "4b", 0.204, 0.8164, 0.2895]], "relaxed_in": "r²SCAN+U (U = 2.4 eV on Ni)", "starting_structure": "a calculated one from the Open Quantum Materials Database"}, "values": {"has_imaginary_modes": false, "highest_frequency_cm-1": 1313, "optical_frequencies_at_gamma_cm-1": [147, 157, 174, 184, 192, 207, 224, 239, 245, 257, 258, 277, 279, 287, 322, 446, 456, 480, 503, 579, 594, 594, 599, 665, 681, 957, 966, 968, 1005, 1119, 1146, 1201, 1230], "highest_longitudinal_frequency_at_gamma_cm-1": 1308, "frequencies_at_zone_boundary_cm-1": {"q = (1/2, 0, 0)": [96, 96, 105, 105, 165, 165, 187, 187, 234, 234, 244, 244, 258, 258, 267, 267, 312, 312, 455, 455, 490, 490, 585, 585, 606, 606, 673, 673, 962, 962, 1045, 1045, 1135, 1135, 1214, 1214], "q = (0, 1/2, 0)": [100, 110, 132, 138, 166, 180, 182, 184, 191, 223, 223, 230, 244, 270, 277, 306, 311, 316, 455, 460, 490, 492, 579, 594, 601, 604, 672, 683, 968, 969, 976, 991, 1135, 1143, 1217, 1313], "q = (1/2, 1/2, 1/2)": [114, 114, 157, 157, 170, 170, 186, 186, 208, 208, 239, 239, 255, 255, 261, 261, 312, 312, 462, 462, 497, 497, 587, 587, 599, 599, 674, 674, 965, 965, 1001, 1001, 1164, 1164, 1238, 1238], "q = (1/2, 0, 1/2)": [114, 114, 142, 142, 167, 167, 189, 189, 225, 225, 236, 236, 253, 253, 275, 275, 300, 300, 462, 462, 504, 504, 590, 590, 594, 594, 673, 673, 961, 961, 1001, 1001, 1143, 1143, 1251, 1251], "q = (1/2, 1/2, 0)": [114, 114, 157, 157, 159, 159, 192, 192, 214, 214, 222, 222, 258, 258, 286, 286, 315, 315, 457, 457, 492, 492, 588, 588, 600, 600, 674, 674, 959, 959, 1004, 1004, 1135, 1135, 1256, 1256], "q = (0, 1/2, 1/2)": [116, 116, 133, 133, 162, 162, 191, 191, 199, 199, 245, 245, 258, 258, 270, 270, 304, 304, 458, 458, 503, 503, 593, 593, 593, 593, 675, 675, 969, 969, 980, 980, 1167, 1167, 1247, 1247], "q = (0, 0, 1/2)": [116, 116, 126, 126, 179, 179, 192, 192, 215, 215, 230, 230, 239, 239, 287, 287, 298, 298, 460, 460, 500, 500, 590, 590, 597, 597, 680, 680, 969, 969, 980, 980, 1149, 1149, 1257, 1257]}, "dispersion_cm-1": {"(ζ, 0, 0)": {"ζ = 0": [0, 0, 0, 147, 157, 174, 192, 207, 218, 224, 239, 245, 257, 260, 277, 279, 287, 337, 446, 458, 480, 503, 594, 594, 595, 599, 665, 681, 966, 968, 1005, 1073, 1119, 1146, 1201, 1230], "ζ = 1/4*": [52, 55, 86, 140, 141, 175, 192, 203, 224, 235, 238, 245, 253, 258, 272, 275, 296, 330, 449, 457, 483, 499, 588, 589, 602, 604, 667, 679, 962, 966, 1020, 1065, 1125, 1142, 1204, 1225], "ζ = 1/2": [96, 96, 105, 105, 165, 165, 187, 187, 234, 234, 244, 244, 258, 258, 267, 267, 312, 312, 455, 455, 490, 490, 585, 585, 606, 606, 673, 673, 962, 962, 1045, 1045, 1135, 1135, 1214, 1214]}, "(0, ζ, 0)": {"ζ = 0": [0, 0, 0, 147, 159, 174, 184, 192, 207, 232, 239, 245, 258, 263, 277, 287, 322, 330, 446, 456, 480, 505, 579, 594, 599, 603, 665, 692, 957, 968, 976, 1005, 1119, 1164, 1201, 1308], "ζ = 1/4*": [64, 65, 103, 159, 160, 167, 174, 203, 206, 216, 226, 249, 250, 259, 278, 295, 319, 324, 450, 459, 484, 500, 579, 594, 600, 603, 668, 688, 962, 968, 976, 999, 1125, 1155, 1209, 1311], "ζ = 1/2": [100, 110, 132, 138, 166, 180, 182, 184, 191, 223, 223, 230, 244, 270, 277, 306, 311, 316, 455, 460, 490, 492, 579, 594, 601, 604, 672, 683, 968, 969, 976, 991, 1135, 1143, 1217, 1313]}, "(0, 0, ζ)": {"ζ = 0": [0, 0, 0, 148, 157, 174, 184, 192, 207, 224, 239, 257, 258, 275, 279, 287, 300, 322, 446, 456, 482, 503, 579, 594, 599, 600, 681, 688, 957, 966, 971, 1005, 1143, 1146, 1230, 1268], "ζ = 1/4*": [68, 68, 104, 152, 164, 167, 186, 193, 204, 229, 230, 249, 249, 260, 278, 289, 297, 312, 452, 458, 489, 503, 583, 595, 597, 599, 678, 686, 964, 967, 970, 997, 1145, 1149, 1239, 1266], "ζ = 1/2": [116, 116, 126, 126, 179, 179, 192, 192, 215, 215, 230, 230, 239, 239, 287, 287, 298, 298, 460, 460, 500, 500, 590, 590, 597, 597, 680, 680, 969, 969, 980, 980, 1149, 1149, 1257, 1257]}}, "density_of_states": {"bin_width_cm-1": 100, "percent_of_modes": [2, 19, 23, 5, 9, 11, 7, 0, 0, 9, 2, 6, 5, 0]}, "mean_frequency_cm-1": 503, "mean_frequency_by_element_cm-1": {"Ni": 197, "S": 688, "O": 533}, "debye_temperature_of_the_mean_frequency_K": 965, "widest_gap_cm-1": 265, "branch_groups": [{"branches": 18, "range_cm-1": [0, 337], "kinetic_energy_percent": {"O": 56, "Ni": 33, "S": 12}}, {"branches": 2, "range_cm-1": [446, 462], "kinetic_energy_percent": {"O": 97}}, {"branches": 2, "range_cm-1": [480, 506], "kinetic_energy_percent": {"O": 95}}, {"branches": 4, "range_cm-1": [579, 606], "kinetic_energy_percent": {"O": 80, "S": 20}}, {"branches": 2, "range_cm-1": [665, 692], "kinetic_energy_percent": {"O": 78, "S": 21}}, {"branches": 4, "range_cm-1": [957, 1073], "kinetic_energy_percent": {"O": 75, "S": 24}}, {"branches": 2, "range_cm-1": [1119, 1167], "kinetic_energy_percent": {"O": 64, "S": 36}}, {"branches": 2, "range_cm-1": [1201, 1313], "kinetic_energy_percent": {"O": 55, "S": 44}}], "zero_point_energy_meV_per_atom": 93.6, "vibrational_free_energy_meV_per_atom": {"50 K": 93, "100 K": 92, "200 K": 85, "298 K": 72, "600 K": 1, "1000 K": -145}, "vibrational_entropy_J_per_K_mol_atoms": {"50 K": 0.7, "100 K": 3.4, "200 K": 10.0, "298 K": 15.7, "600 K": 29.0, "1000 K": 40.5}, "isochoric_heat_capacity_J_per_K_mol_atoms": {"50 K": 1.9, "100 K": 6.5, "200 K": 12.5, "298 K": 16.1, "600 K": 21.4, "1000 K": 23.5}, "isochoric_specific_heat_at_298_K_J_per_g_K": 0.625, "mean_on_site_force_constant_N_per_m": {"Ni": 161, "S": 1223, "O": 374}, "rms_displacement_along_one_axis_at_298_K_Å": {"Ni": 0.076, "S": 0.065, "O": 0.085}, "rms_displacement_along_one_axis_at_0_K_Å": {"Ni": 0.042, "S": 0.039, "O": 0.056}, "rms_displacement_by_axis_at_298_K_Å": {"Ni": {"a": 0.074, "b": 0.078, "c": 0.074}, "S": {"a": 0.067, "b": 0.063, "c": 0.066}, "O": {"a": 0.087, "b": 0.084, "c": 0.083}}}, "measured": ["Measured on NiSO4 (Cmcm): heat capacity 97.68 J/(mol K) (298.15 K, evaluated compilation).", "Measured on NiSO4 (Cmcm): standard entropy 92 J/(mol K) (298.15 K).", "Measured on NiSO4 (Cmcm): standard entropy 92 J/(mol K), or 15.3 J/(K·mol of atoms) (298.15 K)."], "ground_state": {"method": "r²SCAN+U", "program": "dft", "energy_above_hull_meV_per_atom": 49, "magnetic_order": "antiferromagnetic"}, "notes_on_the_results": {"notes": ["The zone's boundary is listed only where a wave doubles the cell. The softest mode there has 45% of its kinetic energy on Ni, 36% on O and 19% on S, and moves the atoms mostly along b. Ni moves furthest.", "The forces are those of its calculated antiferromagnetic order at 0 K.", "The remaining notes are on the crystal's structure and ground state.", "The crystal lies 49 meV per atom above another structure of this formula, a measured one (COD 2310561) in space group Cmcm."]}, "run_times": {"this_property": ["r²SCAN+U single point (24 atoms, 48 k-points, spin-polarised): 46 s on 4 vCPUs (Intel Xeon).", "r²SCAN+U single point, 91 runs (spin-polarised): from 7 s (24 atoms, 48 k-points) to 68 s (48 atoms, 24 k-points) on 16 vCPUs, summing to 32 min.", "PBEsol+U single point (24 atoms, 36 k-points, spin-polarised): 17 s on 4 vCPUs (Intel Xeon).", "PBEsol+U single point (24 atoms, 144 k-points, spin-polarised): 9 s on 16 vCPUs (AMD EPYC).", "PBEsol+U relaxation (24 atoms, 36 k-points, spin-polarised, 6 steps): 11 s on 16 vCPUs (Intel Xeon).", "PBEsol+U single point with band energies, 2 runs (24 atoms, 144 k-points, spin-polarised): 18 s (bands at 78 k-points) and 22 s (bands at 32 k-points) on 16 vCPUs.", "PBEsol+U DFPT permittivity and Born charges with their ground state (24 atoms, 36 k-points, further k-points of its own for the field's response, spin-polarised): 52 s on 16 vCPUs (Intel Xeon).", "phonopy, phonon spectrum and thermal properties from given force constants (12 atoms): 3 s on 4 vCPUs (AMD EPYC).", "phonopy, phonon density of states from given force constants (12 atoms): 2 s on 4 vCPUs (AMD EPYC).", "phonopy, phonon dispersion from given force constants (12 atoms): 2 s on 4 vCPUs (AMD EPYC).", "Together these used 9.2 vCPU-hours."]}}